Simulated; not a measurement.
{"material": "amorphous Ge₃₀Si₁₇S₃₀Te₂₃", "family": "selector and phase-change alloys", "design": {"base": "Ge", "second": "Si", "second_percent": 17, "third": "Te", "third_percent": 23, "fourth": "S", "fourth_percent": 30}, "nominal_atomic_percent": {"Ge": 30.0, "S": 30.0, "Si": 17.0, "Te": 23.0}, "method": "One cell of this glass, which learned potentials quenched from the melt and DFT then relaxed. One cell's values scatter about the glass's. The melts were cooled under a load, which was chosen to bring six trial glasses near their measured densities. So fast a quench leaves more disorder than a real glass has, and the composition may really crystallise or unmix. VASP then calculated the cells in r²SCAN+rVV10 at one k-point, without spin. A cell counts as relaxed if no force is over 0.15 eV/Å. A learned potential proposes how the ions follow a strain or a field, and directions in which it slides are pinned. That can leave one cell's modulus a fifth too high. The moduli are Voigt's averages, an upper bound. Neighbours are counted within 0.4 Å of the sum of their covalent radii but not across four-membered rings, and their means are over the atoms. The mean bond length averages each kind of bond's median. The formation energy is from the elements' crystals and molecules, whose runs had their own cutoff and k-meshes, with no correction. The electrons' responses are plain r²SCAN's. The spectrum is of independent electrons on a finer mesh, with the empty bands raised by HSE06's shift. Tauc's line is fitted where α is 100,000 to 400,000 per cm. The index is at 1550 nm, from that spectrum alone. The index leaves out the defects' absorption, below the Tauc gap or under 0.25 eV in r²SCAN. A nearly gapless cell's index can be a fifth from the others'.", "check_against_measurements": {"summary": "Against measurements on chalcogenide films and glasses, this method's mean error, and its root-mean-square error in a change, were: density 3% low and 4% (32 cases, and 1 with no value); Young's modulus 14% low and 20% (32 cases); index 7% high and 11% (18 cases); dielectric constant κ 4% high and 24% (8 cases, and 2 with no value); Tauc gap 22% low and 29% (27 cases). Over amorphous materials of all sorts, they were 1% high and 2% for 50 bond lengths, and 1% high and 13% for 53 coordination numbers. Between like materials the Tauc gap did no better than predicting no change. There were too few cases to judge dielectric constant κ. No formation energy or thermal conductivity was compared.", "properties": {"density": {"bar": "met", "least_change_taken_as_resolved": "10%"}, "Young's modulus": {"bar": "missed, with an error in a change of 20%, against a bar of 13% and 44% for predicting no change", "least_change_taken_as_resolved": "22%"}, "refractive index": {"bar": "missed, with an error in a change of 11%, against a bar of 3.5% and 22% for predicting no change", "least_change_taken_as_resolved": "13%"}, "mean bond length": {"bar": "missed, with an error in a change of 2.7% among films, against a bar of 2% and 22% for predicting no change", "least_change_taken_as_resolved": "4%"}, "mean coordination number": {"bar": "missed, with an error in a change of 13% (15% among films), against a bar of 10% and 69% for predicting no change", "least_change_taken_as_resolved": "17%"}}, "failed": {"Tauc gap, between like materials": "an error in a change of 29%, against a bar of 9% and 24% for predicting no change"}}, "atoms_in_the_cell": {"Ge": 30, "S": 30, "Si": 17, "Te": 23}, "density_g_per_cm3": 3.775, "youngs_modulus_gpa": 21.88, "mean_coordination": 2.94, "mean_bond_length_angstrom": 2.424, "formation_energy_ev_per_atom": -0.196, "static_dielectric_constant": 12.46, "refractive_index": 3.043, "tauc_gap_ev": 1.029, "bulk_modulus_gpa": 16.932, "shear_modulus_gpa": 8.516, "electronic_dielectric_constant": 8.128, "hse06_gap_between_levels_at_gamma_ev": 1.045, "failures": [], "structure_from_the_learned_potential": {"cubic_cell_side_angstrom": 14.251, "positions_angstrom": {"Ge": [[7.631, 12.886, 10.62], [1.487, 11.555, 4.186], [11.749, 2.712, 6.708], [12.352, 9.573, 4.524], [2.289, 12.193, 12.869], [1.467, 8.721, 11.105], [0.7, 5.328, 0.192], [12.284, 13.069, 5.725], [5.718, 13.32, 12.078], [4.633, 1.913, 9.615], [11.808, 7.27, 10.835], [9.502, 4.328, 9.599], [6.969, 8.309, 12.902], [9.208, 9.096, 3.113], [6.407, 2.019, 6.312], [13.854, 11.066, 5.715], [4.716, 9.104, 13.785], [9.713, 10.352, 7.369], [11.857, 7.494, 1.127], [11.532, 6.717, 7.172], [0.824, 7.85, 8.825], [3.375, 11.99, 8.962], [3.669, 8.416, 1.836], [12.502, 7.138, 4.919], [2.636, 10.749, 2.049], [3.875, 13.994, 10.572], [10.66, 8.411, 8.746], [4.632, 11.584, 13.49], [0.445, 6.007, 4.155], [3.707, 7.845, 11.817]], "S": [[6.994, 6.698, 1.93], [9.892, 10.112, 11.296], [12.588, 1.879, 13.028], [8.195, 3.713, 3.646], [0.031, 13.256, 3.549], [4.776, 10.55, 10.226], [11.438, 12.938, 11.999], [4.204, 8.092, 7.311], [4.11, 2.191, 7.369], [13.788, 0.307, 6.763], [5.35, 9.149, 3.32], [1.474, 2.171, 4.625], [9.246, 1.173, 12.958], [0.782, 1.11, 1.149], [1.523, 7.875, 5.163], [4.568, 5.836, 4.508], [10.854, 5.494, 12.061], [9.506, 4.634, 0.604], [6.44, 14.123, 7.342], [9.073, 8.066, 13.954], [11.648, 14.074, 1.107], [5.807, 5.136, 7.806], [10.222, 10.342, 5.09], [9.989, 1.246, 6.082], [6.029, 0.716, 13.612], [7.236, 7.328, 5.537], [3.543, 3.848, 10.121], [2.255, 5.019, 6.963], [6.226, 3.401, 1.062], [8.335, 0.645, 2.098]], "Si": [[7.729, 4.692, 1.819], [7.937, 0.151, 0.075], [2.29, 7.192, 6.989], [6.955, 2.205, 2.694], [12.965, 1.505, 0.859], [6.798, 10.872, 9.658], [3.888, 4.237, 8.066], [7.947, 9.224, 10.854], [0.807, 2.661, 2.648], [9.443, 12.102, 11.993], [7.771, 0.311, 8.927], [6.025, 7.217, 3.756], [5.395, 6.598, 6.32], [11.161, 0.328, 13.341], [0.889, 0.182, 5.132], [9.14, 6.042, 13.272], [9.929, 0.506, 8.053]], "Te": [[0.236, 7.465, 1.881], [2.486, 4.334, 1.978], [4.36, 12.674, 1.615], [3.001, 5.735, 13.135], [8.323, 7.293, 9.264], [12.604, 3.323, 2.559], [13.518, 8.33, 12.519], [7.192, 2.522, 10.052], [13.334, 5.797, 9.017], [8.453, 11.916, 0.067], [11.57, 10.073, 2.014], [13.53, 9.757, 7.996], [10.434, 6.634, 3.415], [7.145, 10.669, 7.171], [2.121, 0.495, 12.322], [2.958, 13.108, 5.667], [9.801, 4.764, 6.883], [1.209, 11.345, 10.586], [11.378, 2.057, 9.433], [0.667, 11.204, 0.367], [11.12, 12.493, 8.269], [6.81, 5.733, 12.379], [5.143, 1.291, 4.056]]}}, "structure_relaxed_by_dft": {"cubic_cell_side_angstrom": 14.231, "positions_angstrom": {"Ge": [[7.653, 12.866, 10.67], [1.514, 11.465, 4.142], [11.746, 2.61, 6.536], [12.404, 9.455, 4.602], [2.251, 12.251, 12.756], [1.474, 8.845, 11.126], [0.434, 5.252, 0.211], [12.306, 13.006, 5.646], [5.697, 13.275, 12.078], [4.709, 1.888, 9.608], [11.85, 7.513, 10.786], [9.655, 4.133, 9.588], [6.863, 8.393, 12.953], [9.175, 9.136, 3.307], [6.488, 2.042, 6.358], [13.903, 11.001, 5.721], [4.563, 9.059, 13.721], [9.788, 10.291, 7.509], [11.753, 7.534, 1.2], [11.582, 6.58, 7.216], [0.87, 7.851, 8.89], [3.476, 12.012, 8.896], [3.638, 8.313, 1.775], [12.522, 6.997, 4.921], [2.581, 10.638, 1.964], [3.901, 13.978, 10.541], [10.472, 8.191, 8.709], [4.552, 11.546, 13.45], [0.531, 5.924, 4.129], [3.702, 7.827, 11.639]], "S": [[6.994, 6.682, 1.966], [9.905, 10.072, 11.238], [12.512, 1.938, 13.058], [8.332, 3.679, 3.58], [0.047, 13.197, 3.495], [4.774, 10.481, 10.202], [11.43, 12.944, 11.989], [4.22, 8.056, 7.342], [4.156, 2.167, 7.371], [13.752, 0.372, 6.645], [5.275, 9.122, 3.296], [1.607, 2.136, 4.522], [9.199, 1.172, 12.995], [0.777, 1.113, 1.113], [1.539, 7.836, 5.205], [4.547, 5.801, 4.508], [10.828, 5.818, 12.009], [9.543, 4.751, 0.553], [6.453, 14.094, 7.391], [8.964, 8.194, 14.007], [11.629, 14.037, 1.12], [5.824, 5.098, 7.782], [10.284, 10.237, 5.26], [9.977, 1.082, 6.012], [5.989, 0.68, 13.624], [7.209, 7.324, 5.533], [3.622, 3.809, 10.148], [2.262, 4.994, 7.02], [6.312, 3.36, 1.042], [8.266, 0.5, 2.139]], "Si": [[7.773, 4.695, 1.796], [7.898, 0.104, 0.093], [2.308, 7.164, 7.032], [7.041, 2.191, 2.688], [12.932, 1.49, 0.887], [6.788, 10.849, 9.714], [3.916, 4.203, 8.09], [7.916, 9.221, 10.914], [0.871, 2.668, 2.592], [9.471, 12.047, 11.996], [7.823, 0.273, 8.939], [5.981, 7.207, 3.762], [5.381, 6.564, 6.313], [11.126, 0.346, 13.353], [0.911, 0.18, 5.038], [9.096, 6.203, 13.269], [9.97, 0.396, 8.004]], "Te": [[0.175, 7.446, 1.889], [2.466, 4.376, 1.79], [4.256, 12.612, 1.603], [2.017, 5.869, 12.372], [8.166, 7.214, 9.391], [12.609, 3.228, 2.683], [13.33, 8.975, 12.396], [7.3, 2.514, 10.053], [13.343, 5.827, 9.198], [8.453, 11.847, 0.078], [11.513, 10.126, 2.169], [13.514, 9.712, 7.996], [10.378, 6.624, 3.479], [7.258, 10.618, 7.243], [2.184, 0.62, 12.298], [2.969, 13.086, 5.602], [9.746, 4.693, 6.918], [1.232, 11.531, 10.399], [11.52, 1.941, 9.304], [0.586, 11.255, 0.284], [11.25, 12.397, 8.306], [6.735, 5.797, 12.45], [5.232, 1.33, 4.102]]}}, "run_times": ["melt and quench on a learned NEP in LAMMPS, and an anneal on PET-MAD-S 1.6, 6 runs (100 atoms): 1,323 to 1,608 s each on 4 vCPUs (AMD EPYC).", "r²SCAN+rVV10 relaxation in VASP, 6 runs (100 atoms): 512 to 960 s each on 16 vCPUs (AMD EPYC, Intel Xeon).", "r²SCAN response to a field in VASP, 4 runs (100 atoms): 2,075 to 3,608 s each on 16 vCPUs (AMD EPYC, Intel Xeon).", "r²SCAN+rVV10 force constants in VASP, 4 runs (100 atoms): 386 to 826 s each on 16 vCPUs (AMD EPYC, Intel Xeon).", "r²SCAN+rVV10 elastic constants in VASP, 6 runs (100 atoms): 671 to 1,680 s each on 16 vCPUs (AMD EPYC, Intel Xeon).", "HSE06 levels in VASP, 4 runs (100 atoms): 147 to 284 s each on 16 vCPUs (AMD EPYC, Intel Xeon).", "r²SCAN optical spectrum in VASP, 4 runs (100 atoms): 436 to 946 s each on 16 vCPUs (AMD EPYC, Intel Xeon)."]}